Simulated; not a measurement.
{"material": "amorphous La₀.₉B₀.₁O₁.₅ on GaN", "family": "amorphous insulators on GaN and silicon carbide", "design": {"channel": "GaN", "host": "La", "guest": "B", "share": 0.1, "nitrogen": 0}, "what": "one cell of amorphous La₀.₉B₀.₁O₁.₅", "formula": "La34B4O57", "method": "Quenched from the melt with the learned potential PET-MAD, which also gave the vibrations, and relaxed with its cell in r²SCAN (our DFT code). The gap with vibrations is from one snapshot, so its difference from the gap at rest is noisy. A gap is at Γ. It passes over one filled level for every 20 anions, and up to as many empty ones that are spread over fewer than ten atoms. The optical permittivity is from r²SCAN in VASP.", "check_against_measurements": {"summary": "Barriers for holes were compared with 18 photoemission values from three groups, mostly of simple oxides on GaN. A change of insulator within one group's values was 0.63 eV off, against 1.03 eV for predicting no change, but among the metal oxides alone it was hardly better than predicting no change. Barriers for electrons failed the same check (1.6 eV off, no better than no change), and oxynitrides, the interface's own dipole and the other properties are unchecked.", "properties": {"barrier for holes": {"bar": "missed, with an error in a change of 0.63 eV, where 0.5 was allowed and predicting no change gives 1.03", "least_change_taken_as_resolved": "0.65 eV"}}, "failed": {"barrier for electrons": "an error in a change of 1.63 eV, against a bar of 0.50 and 1.60 for predicting no change"}}, "known_limit": "Against 12 measured cases on GaN and SiC, ten of this method's conduction edges were within about 0.8 eV, as often high as low. MgO's was about 3 eV too low, and that of an oxide of Al and Ti 1.5 eV too high. So a change in the barrier for electrons between insulators was no better than predicting none.", "caveats": ["By our own rule, a cell is partly crystallised if its cations' strongest Bragg peak is over half a perfect crystal's. Glassy ones have 0.15 to 0.4 of it, and some lie between.", "The hybrid's gaps of these glasses can miss those of real films by about 2 eV either way. Silica's is 9.9 eV against a measured 8.9 (Afanas'ev and Stesmans, 2000), and MgO's barriers on GaN are 2.3 eV for holes and 0.1 for electrons, against a measured 1.2 and 2.8 (Supardan and colleagues, 2019)."], "quench_ps": 13.8, "partly_crystallised": false, "density_g_cm3": 5.737, "optical_permittivity_zz": 3.947, "gap_ev": {"r2scan": 3.665, "hse06": 4.674, "dielectric_dependent_pbe0": 5.445, "dielectric_dependent_pbe0_with_vibrations": 5.141}, "cations": {"B": {"anions_around": 3.0, "median_bond_angstrom": 1.389}, "La": {"anions_around": 6.559, "median_bond_angstrom": 2.47}}, "largest_force_left_ev_angstrom": 0.046, "structure_from_learned_potential": {"lattice_angstrom": [[11.846, 0.0, 0.0], [0.0, 11.846, 0.0], [0.0, 0.0, 11.846]], "sites_fractional": [["La", 0.1517, 0.7875, 0.553], ["La", 0.8585, 0.3614, 0.6994], ["O", 0.862, 0.1683, 0.6399], ["B", 0.5115, 0.5233, 0.2323], ["O", 0.8019, 0.53, 0.3208], ["O", 0.7241, 0.131, 0.0562], ["O", 0.9584, 0.7695, 0.2789], ["La", 0.9267, 0.0713, 0.059], ["O", 0.3524, 0.8151, 0.6115], ["La", 0.1995, 0.1814, 0.9204], ["O", 0.2876, 0.1025, 0.0896], ["O", 0.5577, 0.9147, 0.0625], ["La", 0.1335, 0.6601, 0.2642], ["O", 0.9653, 0.5915, 0.9309], ["O", 0.7886, 0.7596, 0.7889], ["O", 0.0537, 0.6197, 0.4427], ["O", 0.4043, 0.0821, 0.5767], ["O", 0.0792, 0.0176, 0.9288], ["O", 0.5736, 0.9195, 0.4005], ["La", 0.2173, 0.1411, 0.5276], ["B", 0.6679, 0.8629, 0.441], ["O", 0.0024, 0.2649, 0.8252], ["La", 0.0502, 0.4254, 0.4563], ["O", 0.8063, 0.3758, 0.9001], ["La", 0.6859, 0.9695, 0.2106], ["O", 0.376, 0.268, 0.8657], ["La", 0.3619, 0.6771, 0.7531], ["O", 0.5004, 0.3351, 0.5119], ["O", 0.6553, 0.342, 0.7081], ["La", 0.8982, 0.7181, 0.0844], ["B", 0.8538, 0.4966, 0.2223], ["La", 0.5042, 0.7335, 0.0155], ["La", 0.388, 0.4192, 0.9837], ["La", 0.8633, 0.1759, 0.4438], ["O", 0.6858, 0.2425, 0.388], ["O", 0.5771, 0.0533, 0.8473], ["O", 0.5477, 0.1144, 0.2219], ["La", 0.9873, 0.0704, 0.7456], ["O", 0.8371, 0.0494, 0.8672], ["O", 0.0552, 0.2284, 0.082], ["O", 0.517, 0.5449, 0.1177], ["La", 0.4735, 0.3879, 0.7031], ["La", 0.6664, 0.2696, 0.1831], ["La", 0.4307, 0.9739, 0.7372], ["O", 0.1721, 0.1611, 0.714], ["O", 0.7016, 0.6926, 0.0198], ["O", 0.9587, 0.5358, 0.1893], ["La", 0.86, 0.6941, 0.4448], ["O", 0.4762, 0.5878, 0.5944], ["O", 0.5533, 0.4236, 0.2786], ["O", 0.4565, 0.5941, 0.307], ["O", 0.3324, 0.005, 0.8956], ["O", 0.1823, 0.4499, 0.2901], ["La", 0.9472, 0.656, 0.7317], ["La", 0.3633, 0.4044, 0.3986], ["La", 0.4418, 0.7418, 0.4485], ["O", 0.5329, 0.8011, 0.8144], ["O", 0.5382, 0.5509, 0.8526], ["O", 0.8257, 0.8992, 0.0764], ["O", 0.057, 0.2147, 0.3999], ["O", 0.773, 0.8886, 0.3986], ["La", 0.6799, 0.4991, 0.9787], ["La", 0.9895, 0.9495, 0.3366], ["La", 0.6422, 0.6682, 0.6972], ["La", 0.2068, 0.9148, 0.0313], ["La", 0.1803, 0.189, 0.2286], ["O", 0.2427, 0.543, 0.1217], ["O", 0.8003, 0.4247, 0.1457], ["O", 0.957, 0.7852, 0.5841], ["O", 0.8528, 0.077, 0.2603], ["O", 0.6527, 0.7693, 0.5093], ["O", 0.1651, 0.4057, 0.9402], ["O", 0.7886, 0.5686, 0.609], ["O", 0.2581, 0.7552, 0.3839], ["La", 0.4725, 0.0962, 0.0224], ["La", 0.9755, 0.3892, 0.0031], ["B", 0.2401, 0.4483, 0.1871], ["La", 0.1665, 0.3729, 0.7369], ["O", 0.1061, 0.9759, 0.4998], ["O", 0.5721, 0.3162, 0.0072], ["O", 0.8628, 0.3611, 0.492], ["O", 0.1515, 0.6959, 0.7459], ["O", 0.3337, 0.2099, 0.3712], ["O", 0.2275, 0.3648, 0.5418], ["La", 0.71, 0.8976, 0.903], ["La", 0.5095, 0.1374, 0.4245], ["O", 0.0983, 0.7483, 0.0754], ["La", 0.1629, 0.6144, 0.9431], ["O", 0.3171, 0.4946, 0.7947], ["La", 0.7018, 0.2012, 0.8667], ["La", 0.6769, 0.426, 0.4604], ["O", 0.3205, 0.7382, 0.9503], ["O", 0.0204, 0.4679, 0.6572], ["O", 0.3036, 0.355, 0.1633], ["O", 0.0909, 0.0007, 0.1872]]}, "structure_after_r2scan": {"lattice_angstrom": [[11.927, 0.207, -0.133], [0.207, 11.858, -0.606], [-0.133, -0.606, 11.656]], "sites_fractional": [["La", 0.1314, 0.8052, 0.5728], ["La", 0.8669, 0.3625, 0.7092], ["O", 0.8445, 0.17, 0.6483], ["B", 0.4947, 0.5357, 0.2542], ["O", 0.8358, 0.5271, 0.3449], ["O", 0.7424, 0.1371, 0.0509], ["O", 0.9423, 0.7719, 0.2842], ["La", 0.9382, 0.0648, 0.05], ["O", 0.3346, 0.7998, 0.6064], ["La", 0.2006, 0.1737, 0.9062], ["O", 0.2959, 0.104, 0.0749], ["O", 0.5762, 0.9173, 0.037], ["La", 0.1174, 0.6564, 0.2741], ["O", 0.9792, 0.5812, 0.9256], ["O", 0.7796, 0.7139, 0.827], ["O", 0.0516, 0.6417, 0.4691], ["O", 0.3944, 0.021, 0.5235], ["O", 0.083, 0.01, 0.9036], ["O", 0.5523, 0.9055, 0.3475], ["La", 0.2159, 0.137, 0.5116], ["B", 0.6372, 0.8656, 0.4208], ["O", 0.0104, 0.2681, 0.8186], ["La", 0.0413, 0.4333, 0.4618], ["O", 0.801, 0.3704, 0.9045], ["La", 0.7018, 0.9633, 0.2009], ["O", 0.3761, 0.2568, 0.8699], ["La", 0.3535, 0.6715, 0.7503], ["O", 0.5024, 0.3083, 0.5239], ["O", 0.6717, 0.4238, 0.6777], ["La", 0.8941, 0.7142, 0.0745], ["B", 0.8647, 0.4951, 0.2335], ["La", 0.5161, 0.7315, 0.0125], ["La", 0.3857, 0.4162, 0.9945], ["La", 0.8749, 0.1608, 0.4421], ["O", 0.6969, 0.2329, 0.3831], ["O", 0.5822, 0.0533, 0.8261], ["O", 0.5562, 0.1146, 0.2076], ["La", 0.985, 0.0564, 0.7202], ["O", 0.8429, 0.0381, 0.8518], ["O", 0.0546, 0.2281, 0.074], ["O", 0.505, 0.5514, 0.139], ["La", 0.4866, 0.3878, 0.7128], ["La", 0.6644, 0.2717, 0.1878], ["La", 0.437, 0.9609, 0.7141], ["O", 0.182, 0.156, 0.6994], ["O", 0.7021, 0.6808, 0.078], ["O", 0.9578, 0.5368, 0.1835], ["La", 0.8485, 0.7241, 0.4554], ["O", 0.4577, 0.5424, 0.6097], ["O", 0.5517, 0.4442, 0.3013], ["O", 0.4236, 0.6028, 0.3277], ["O", 0.3363, 0.9906, 0.8717], ["O", 0.1843, 0.4527, 0.304], ["La", 0.9504, 0.6582, 0.7341], ["La", 0.3705, 0.4139, 0.4278], ["La", 0.4058, 0.7959, 0.4246], ["O", 0.5311, 0.7924, 0.795], ["O", 0.5426, 0.5587, 0.8754], ["O", 0.8316, 0.8957, 0.0502], ["O", 0.0643, 0.214, 0.3911], ["O", 0.7435, 0.9013, 0.4049], ["La", 0.6768, 0.4926, 0.0081], ["La", 0.0359, 0.9392, 0.3119], ["La", 0.6402, 0.6383, 0.701], ["La", 0.2143, 0.9134, 0.0093], ["La", 0.1886, 0.2031, 0.2203], ["O", 0.238, 0.5416, 0.1388], ["O", 0.8047, 0.4162, 0.1623], ["O", 0.9443, 0.8193, 0.6282], ["O", 0.875, 0.0513, 0.2566], ["O", 0.6124, 0.7894, 0.4973], ["O", 0.1736, 0.3998, 0.9501], ["O", 0.7985, 0.5994, 0.5892], ["O", 0.2068, 0.8107, 0.3793], ["La", 0.4758, 0.0964, 0.0082], ["La", 0.981, 0.3882, 0.0041], ["B", 0.247, 0.4524, 0.204], ["La", 0.1726, 0.3697, 0.7396], ["O", 0.0607, 0.0009, 0.5162], ["O", 0.5753, 0.3135, 0.0067], ["O", 0.8722, 0.3506, 0.501], ["O", 0.1514, 0.7026, 0.7585], ["O", 0.3364, 0.2072, 0.3683], ["O", 0.2236, 0.3639, 0.5453], ["La", 0.7129, 0.8967, 0.883], ["La", 0.5074, 0.1277, 0.4073], ["O", 0.0998, 0.7547, 0.0913], ["La", 0.1705, 0.6119, 0.9562], ["O", 0.3195, 0.4929, 0.8093], ["La", 0.7166, 0.1902, 0.8656], ["La", 0.691, 0.4229, 0.4693], ["O", 0.3276, 0.7369, 0.961], ["O", 0.0221, 0.4674, 0.6636], ["O", 0.3193, 0.3623, 0.1778], ["O", 0.113, 0.0133, 0.1676]]}, "run_times": ["r²SCAN and HSE06 on the channel's crystal in our DFT code (4 atoms): 11 s on 16 vCPUs (Intel Xeon).", "melt, quench and vibrations of the glass with PET-MAD, 6 runs (95 atoms): 831 to 1,087 s each on 4 vCPUs (Intel Xeon).", "r²SCAN relaxation of the glass in our DFT code, 6 runs (95 atoms): 222 to 723 s each on 16 vCPUs (AMD EPYC, Intel Xeon).", "levels of the glass in our DFT code, once with HSE06 and twice with dielectric-dependent PBE0, 6 runs (95 atoms): 248 to 465 s each on 16 vCPUs (AMD EPYC, Intel Xeon).", "melt and quench of the insulator on the channel with PET-MAD, 10 runs (277 atoms): 621 to 2,368 s each on 16 vCPUs (AMD EPYC, Intel Xeon).", "r²SCAN relaxation of the stack in our DFT code, 10 runs (367 atoms): 546 to 1,194 s each on 16 vCPUs (AMD EPYC, Intel Xeon)."]}